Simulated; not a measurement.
{"material": "amorphous SiO₂/largely crystalline HfO₂ with an oxide layer of 75% Zr and 25% Mg", "family": "dipole layers between amorphous silica and largely crystalline hafnia", "design": {"dopant": "Mg", "codopant": "Zr", "share": 75}, "added_cations_1e14_per_cm2": {"Mg": 1.81, "Zr": 5.44}, "method": "Learned potentials made this structure. NEP89 quenched the two films, and PET-MAD relaxed them, and then, with every mass set to 25 u, melted the middle of the stack at 5000 K, held it at 3200 K for 4.5 ps, cooled it to 1400 K in 9 ps and then to 100 K, and relaxed it. r²SCAN at 500 eV (PAW, Γ point, dipole correction) then relaxed it for up to 12 steps, towards 0.12 eV/Å. Atoms tagged 0 stayed where the potentials put them, and those tagged 2 moved as one body. The undoped stacks' and crystalline oxides' values were calculated beforehand in the DFT code, with the same PAW files. A threshold shift is the vacuum step of a blank, which is the same stack with a layer of HfO₂, less this stack's.", "check_against_measurements": "This method missed its check: for six elements, differences between mean shifts were 0.32 V off, where 0.25 was allowed and predicting no change gives 0.44. That supports a large change's direction, and not its size. The other quantities are unchecked. No measured shift was compared for Zr.", "limits": "There is no silicon channel, gate metal or fixed charge, and the layer was put at the interface by hand. The potentials have no explicit long-range electrostatics. PET-MAD's energies favour large dipoles more than r²SCAN's do, so it probably exaggerates differences between layers. The slab's free faces can set its gap. The melt's height is fixed by an assumed volume for each oxide, which the added thickness mostly repeats.", "note": "This is one small glass. Its step scatters from glass to glass by 0.6 to 1.2 V, depending on the layer, so only the mean of many is a prediction. A state's shares are as the DFT code divides it among the atoms, and another division would give other shares.", "zero_of_the_shifts": "The blank only adds HfO₂ to HfO₂, which should shift nothing, yet its vacuum step lies 0.26 ± 0.05 V from that of the stack with no layer, for an unknown cause. So the zero of these shifts is unsure by about that much, and those from the blank were mostly more negative than the measured ones. This layer's mean shift is negative from the blank and positive from the stack with no layer, so the calculation doesn't show which way it moves a threshold.", "threshold_shift_of_all_cells_V": {"mean": -0.092, "standard_error": 0.061, "cells": 128, "mean_from_the_stack_with_no_layer": 0.173}, "r2SCAN": {"vacuum_step_hafnia_less_silica_eV": -2.526, "slab_gap_eV": 3.591, "highest_filled_state_shares": {"O": 0.96, "Si": 0.02, "Hf": 0.0, "Mg": 0.01, "Zr": 0.01}, "lowest_empty_state_shares": {"O": 0.4, "Si": 0.01, "Hf": 0.21, "Mg": 0.0, "Zr": 0.38}, "threshold_shift_V": 0.836, "largest_force_left_eV_per_angstrom": 0.08, "dopants": {"Mg": {"effective_coordination_number": 4.93, "oxygen_bond_angstrom": 2.069, "share_of_its_oxygens_on_Si": 0.73, "share_of_its_oxygens_on_Hf": 0.45}, "Zr": {"effective_coordination_number": 5.19, "oxygen_bond_angstrom": 2.068, "share_of_its_oxygens_on_Si": 0.37, "share_of_its_oxygens_on_Hf": 0.59}}, "Si_O_Si_bridges": 39, "oxygens_on_one_Si": 18, "O_O_bonds": 0}, "structure_from_the_learned_potentials": {"cell_angstrom": [10.5, 10.5, 29.0], "elements": "O O O O O O O O O Si O O Si Si O Si Si Si O O O O O O O Si O O O O O Si O O O O O O O O O O Si Si Si O Si O O O Si O O O Si Si O O Si Si Si O Si O Si Si O O Si O Si Si O Hf O O O O O O O Hf Hf O O O Hf Hf O Hf O O O Hf Hf O Hf O O O Hf O O O O O O Hf O O O O Hf O O Hf O Hf Hf O O O O Hf O Hf O O O O O Hf O Hf Hf O Hf Hf O Hf O Hf O O O O O Mg Zr O O O Zr O Zr Mg O O Zr O O O O Zr Zr O", "tags": "1001000100101011101011011101100011011110001100100000001011101111101100002221211212211121211222111111121212112122211111221221121112222212212221221111111111111111111111", "positions_angstrom": [[2.222, 2.752, 10.369], [7.977, 2.748, 6.991], [0.426, 9.484, 7.574], [1.322, 8.297, 11.084], [2.584, 2.646, 5.864], [4.185, 0.449, 6.325], [9.515, 9.741, 5.387], [1.705, 5.528, 10.077], [2.039, 4.202, 7.89], [7.746, 1.691, 8.187], [10.457, 10.038, 12.41], [6.371, 1.012, 7.73], [2.638, 1.387, 9.599], [0.568, 9.525, 5.947], [3.319, 3.42, 15.597], [5.382, 5.346, 9.767], [5.969, 5.891, 12.016], [9.56, 9.828, 8.361], [6.383, 10.325, 10.468], [1.297, 8.131, 5.45], [5.094, 6.251, 13.293], [4.225, 0.977, 9.623], [8.597, 4.931, 5.75], [8.726, 6.09, 10.166], [7.478, 2.135, 9.719], [2.836, 0.355, 13.793], [0.085, 3.268, 6.362], [7.569, 5.871, 12.53], [9.263, 7.86, 11.966], [8.351, 9.051, 7.606], [9.152, 0.88, 8.191], [5.559, 10.349, 6.983], [2.505, 4.508, 13.199], [5.662, 3.476, 14.07], [2.138, 6.81, 7.626], [1.906, 0.189, 10.426], [9.676, 9.376, 9.889], [6.047, 0.746, 14.162], [0.333, 2.903, 12.772], [9.245, 4.48, 8.334], [2.243, 1.184, 8.016], [7.773, 6.522, 7.701], [9.912, 3.807, 16.0], [8.951, 6.314, 11.709], [9.147, 3.828, 6.826], [1.614, 5.299, 5.567], [5.368, 1.979, 13.373], [8.038, 7.598, 5.364], [1.598, 0.23, 5.614], [6.657, 4.666, 8.961], [1.607, 3.85, 6.372], [4.051, 5.562, 8.884], [10.165, 6.702, 6.73], [6.602, 9.758, 5.843], [7.038, 1.247, 11.024], [1.216, 6.734, 6.29], [2.934, 9.684, 12.7], [7.895, 6.151, 15.631], [4.975, 10.011, 9.7], [2.69, 1.112, 6.447], [8.054, 7.47, 16.519], [5.28, 4.583, 11.237], [10.31, 8.916, 11.304], [3.94, 8.986, 10.447], [2.534, 9.38, 11.156], [8.066, 5.465, 8.881], [5.938, 6.722, 10.57], [8.319, 1.132, 11.976], [8.619, 6.443, 6.328], [5.19, 9.317, 8.215], [2.451, 5.576, 8.638], [8.099, 9.102, 5.994], [5.535, 3.904, 21.818], [4.066, 7.405, 23.206], [2.77, 2.158, 23.581], [5.485, 9.367, 16.433], [5.212, 9.154, 23.631], [6.847, 5.696, 19.954], [0.042, 5.304, 15.888], [8.065, 3.906, 21.628], [1.534, 7.197, 17.944], [6.652, 5.654, 22.109], [1.401, 2.158, 22.106], [1.864, 2.15, 19.937], [4.075, 5.756, 19.704], [4.376, 3.668, 18.346], [1.402, 9.156, 22.104], [0.3, 5.653, 18.026], [10.463, 2.154, 23.632], [2.934, 0.277, 19.375], [9.461, 7.441, 17.52], [2.771, 9.159, 23.578], [2.769, 5.661, 23.58], [4.065, 0.405, 23.208], [8.16, 3.79, 19.444], [4.44, 7.54, 17.957], [2.828, 4.101, 19.586], [9.38, 5.63, 19.465], [1.568, 5.712, 19.977], [7.035, 4.298, 17.816], [7.153, 0.205, 15.729], [2.816, 7.406, 21.621], [1.537, 9.147, 19.965], [5.21, 5.654, 23.631], [7.006, 7.382, 17.851], [8.02, 5.658, 23.585], [7.09, 2.13, 19.965], [4.16, 2.255, 16.96], [0.285, 3.907, 21.819], [9.43, 9.035, 19.644], [0.286, 7.407, 21.818], [10.464, 9.156, 23.631], [9.316, 7.406, 23.211], [9.587, 2.235, 19.554], [6.148, 2.157, 16.394], [6.76, 3.972, 15.748], [2.418, 1.47, 17.648], [2.982, 7.503, 19.479], [4.064, 3.904, 23.209], [8.066, 0.406, 21.627], [7.37, 0.09, 17.904], [8.022, 2.158, 23.586], [8.067, 7.405, 21.627], [0.578, 2.207, 18.031], [10.1, 5.455, 12.438], [6.653, 2.157, 22.111], [6.935, 9.057, 20.003], [3.732, 1.696, 13.39], [1.545, 4.079, 18.045], [2.815, 0.407, 21.622], [5.537, 0.407, 21.819], [9.318, 0.405, 23.21], [0.287, 0.406, 21.815], [1.401, 5.658, 22.105], [5.665, 9.412, 18.453], [5.212, 2.155, 23.636], [6.653, 9.156, 22.108], [8.467, 0.499, 19.511], [5.539, 7.405, 21.818], [9.315, 3.906, 23.213], [8.021, 9.159, 23.584], [8.238, 7.358, 19.564], [2.813, 3.907, 21.624], [10.463, 5.657, 23.634], [8.78, 0.921, 14.96], [8.056, 8.839, 15.733], [1.39, 0.951, 14.076], [9.177, 5.589, 14.232], [3.606, 8.606, 16.199], [3.389, 10.284, 15.192], [0.483, 2.63, 15.927], [5.275, 5.27, 16.193], [1.38, 4.185, 11.58], [10.242, 0.345, 17.973], [9.851, 1.176, 13.276], [1.84, 2.863, 14.33], [8.674, 3.759, 14.96], [2.445, 9.45, 17.727], [5.507, 5.644, 18.242], [5.865, 2.0, 11.851], [9.504, 3.729, 17.6], [3.131, 6.937, 15.27], [4.685, 0.712, 18.49], [0.392, 8.981, 18.217], [3.875, 5.25, 14.542], [4.145, 9.16, 19.878]]}, "structure_after_r2SCAN": {"cell_angstrom": [10.5, 10.5, 29.0], "elements": "O O O O O O O O O Si O O Si Si O Si Si Si O O O O O O O Si O O O O O Si O O O O O O O O O O Si Si Si O Si O O O Si O O O Si Si O O Si Si Si O Si O Si Si O O Si O Si Si O Hf O O O O O O O Hf Hf O O O Hf Hf O Hf O O O Hf Hf O Hf O O O Hf O O O O O O Hf O O O O Hf O O Hf O Hf Hf O O O O Hf O Hf O O O O O Hf O Hf Hf O Hf Hf O Hf O Hf O O O O O Mg Zr O O O Zr O Zr Mg O O Zr O O O O Zr Zr O", "tags": "1001000100101011101011011101100011011110001100100000001011101111101100002221211212211121211222111111121212112122211111221221121112222212212221221111111111111111111111", "positions_angstrom": [[2.208, 2.713, 10.363], [7.977, 2.748, 6.991], [0.426, 9.484, 7.574], [1.277, 8.258, 11.06], [2.584, 2.646, 5.864], [4.185, 0.449, 6.325], [9.515, 9.741, 5.387], [1.705, 5.517, 10.079], [2.039, 4.202, 7.89], [7.746, 1.691, 8.187], [10.405, 10.012, 12.39], [6.371, 1.012, 7.73], [2.629, 1.348, 9.593], [0.568, 9.525, 5.947], [3.292, 3.312, 15.548], [5.382, 5.344, 9.76], [5.968, 5.853, 12.006], [9.56, 9.828, 8.361], [6.372, 10.285, 10.47], [1.297, 8.131, 5.45], [5.111, 6.186, 13.303], [4.212, 0.938, 9.642], [8.597, 4.931, 5.75], [8.731, 6.103, 10.153], [7.473, 2.12, 9.724], [2.79, 0.262, 13.764], [0.085, 3.268, 6.362], [7.57, 5.805, 12.505], [9.248, 7.821, 11.983], [8.351, 9.051, 7.606], [9.152, 0.88, 8.191], [5.559, 10.349, 6.983], [2.502, 4.422, 13.142], [5.611, 3.376, 14.027], [2.138, 6.81, 7.626], [1.888, 0.152, 10.418], [9.637, 9.359, 9.889], [5.998, 0.652, 14.096], [0.308, 2.853, 12.762], [9.245, 4.48, 8.334], [2.243, 1.184, 8.016], [7.773, 6.522, 7.701], [9.868, 3.678, 15.927], [8.946, 6.282, 11.695], [9.147, 3.828, 6.826], [1.614, 5.299, 5.567], [5.312, 1.89, 13.318], [8.038, 7.598, 5.364], [1.598, 0.23, 5.614], [6.657, 4.666, 8.961], [1.607, 3.85, 6.372], [4.051, 5.562, 8.884], [10.165, 6.702, 6.73], [6.602, 9.758, 5.843], [7.009, 1.218, 11.005], [1.216, 6.734, 6.29], [2.886, 9.582, 12.686], [7.863, 6.01, 15.569], [4.961, 9.977, 9.702], [2.69, 1.112, 6.447], [8.002, 7.342, 16.444], [5.278, 4.558, 11.219], [10.271, 8.883, 11.292], [3.917, 8.947, 10.432], [2.501, 9.328, 11.126], [8.066, 5.465, 8.881], [5.928, 6.713, 10.582], [8.26, 1.127, 12.002], [8.619, 6.443, 6.328], [5.19, 9.317, 8.215], [2.451, 5.576, 8.638], [8.099, 9.102, 5.994], [5.49, 3.766, 21.736], [4.02, 7.267, 23.124], [2.724, 2.02, 23.499], [5.431, 9.253, 16.372], [5.167, 9.016, 23.549], [6.794, 5.565, 19.878], [0.012, 5.17, 15.819], [8.019, 3.768, 21.546], [1.478, 7.07, 17.886], [6.606, 5.516, 22.027], [1.356, 2.019, 22.024], [1.809, 2.012, 19.862], [4.02, 5.622, 19.618], [4.321, 3.534, 18.254], [1.357, 9.018, 22.022], [0.253, 5.525, 17.95], [10.418, 2.016, 23.55], [2.875, 0.146, 19.286], [9.413, 7.316, 17.427], [2.725, 9.021, 23.496], [2.723, 5.522, 23.498], [4.02, 0.266, 23.126], [8.107, 3.657, 19.356], [4.374, 7.414, 17.869], [2.784, 3.963, 19.499], [9.327, 5.499, 19.379], [1.521, 5.575, 19.903], [6.985, 4.163, 17.744], [7.101, 0.091, 15.658], [2.77, 7.268, 21.539], [1.488, 9.016, 19.885], [5.165, 5.516, 23.549], [6.958, 7.246, 17.771], [7.974, 5.519, 23.503], [7.046, 1.997, 19.886], [4.123, 2.104, 16.872], [0.24, 3.769, 21.737], [9.388, 8.89, 19.568], [0.241, 7.269, 21.736], [10.418, 9.018, 23.549], [9.271, 7.268, 23.129], [9.54, 2.12, 19.478], [6.116, 2.036, 16.335], [6.729, 3.859, 15.678], [2.371, 1.354, 17.576], [2.934, 7.368, 19.396], [4.019, 3.766, 23.127], [8.02, 0.268, 21.545], [7.326, -0.031, 17.838], [7.976, 2.02, 23.504], [8.021, 7.267, 21.545], [0.528, 2.076, 17.945], [10.096, 5.4, 12.395], [6.607, 2.018, 22.029], [6.885, 8.912, 19.926], [3.681, 1.6, 13.34], [1.489, 3.951, 17.98], [2.77, 0.268, 21.54], [5.492, 0.268, 21.737], [9.272, 0.267, 23.128], [0.241, 0.268, 21.733], [1.355, 5.52, 22.023], [5.616, 9.288, 18.384], [5.166, 2.017, 23.554], [6.608, 9.018, 22.026], [8.436, 0.371, 19.426], [5.494, 7.267, 21.736], [9.27, 3.767, 23.131], [7.976, 9.02, 23.502], [8.187, 7.224, 19.482], [2.767, 3.768, 21.543], [10.417, 5.518, 23.552], [8.747, 0.824, 14.971], [7.98, 8.71, 15.661], [1.35, 0.861, 14.059], [9.172, 5.476, 14.177], [3.558, 8.493, 16.12], [3.365, 10.222, 15.172], [0.449, 2.512, 15.86], [5.253, 5.169, 16.129], [1.349, 4.136, 11.528], [10.178, 0.223, 17.919], [9.811, 1.14, 13.27], [1.827, 2.775, 14.258], [8.637, 3.629, 14.88], [2.375, 9.33, 17.641], [5.454, 5.508, 18.16], [5.809, 1.962, 11.802], [9.447, 3.599, 17.52], [3.07, 6.83, 15.197], [4.628, 0.582, 18.422], [0.336, 8.858, 18.128], [3.852, 5.154, 14.476], [4.091, 9.027, 19.794]]}, "run_times": ["melt and quench of 2 cells with the learned potential PET-MAD, 64 runs (166 atoms): 2,265 to 5,915 s each on 4 vCPUs (AMD EPYC, Intel Xeon).", "r²SCAN relaxation, 128 runs (166 atoms): 116 to 1,186 s each on 16 vCPUs (AMD EPYC, Intel Xeon).", "HSE06 single point, 4 runs (166 atoms): 663 to 795 s each on 16 vCPUs (AMD EPYC, Intel Xeon)."]}